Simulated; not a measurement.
{"formula": "C11H8Br2N4", "space_group": "Cc", "property": "refractive index and optical absorption", "method": {"name": "r²SCAN+rVV10 by independent particles, moved to HSE06's gap, without excitons, local fields, phonons or spin–orbit coupling", "program": "dft", "known_error": "In our tests on three crystals of molecules or rare-gas atoms the refractive index was 6 to 9% too high, partly because their relaxed cells are denser than the measured ones."}, "notes": ["Local fields, which are strong in a molecule or a molecular ion, would lower the index most along its bonds, and can halve the birefringence.", "The onsets rest on HSE06's gap, which is too narrow in such crystals, and leave out excitons, which lower a real edge and so take back much of that error, or reverse it. In our two tests, that gap lay 0.3 and 0.4 eV above the measured edge of absorption.", "The remaining notes are on the crystal's structure and ground state.", "In a crystal of molecules, the gap in r²SCAN+rVV10 was typically 35 to 45% narrower than by G₀W₀ in our tests."], "structure": {"cell": {"a": 24.751, "b": 3.79, "c": 14.961, "beta": 126.29}, "sites": [["C", "4a", 0, 0.0364, 0], ["C", "4a", 0.0065, 0.374, 0.8486], ["C", "4a", 0.0635, 0.2531, 0.9489], ["C", "4a", 0.1312, 0.3124, 0.9817], ["C", "4a", 0.2046, 0.4036, 0.4549], ["C", "4a", 0.2072, 0.2656, 0.3688], ["C", "4a", 0.2635, 0.41, 0.5627], ["C", "4a", 0.2702, 0.1435, 0.4023], ["C", "4a", 0.3255, 0.164, 0.5114], ["C", "4a", 0.4399, 0.368, 0.4013], ["C", "4a", 0.4439, 0.1923, 0.3239], ["H", "4a", 0.0123, 0.5249, 0.7934], ["H", "4a", 0.1091, 0.3403, 0.252], ["H", "4a", 0.1479, 0.1264, 0.2029], ["H", "4a", 0.1713, 0.1851, 0.0593], ["H", "4a", 0.2621, 0.5095, 0.6295], ["H", "4a", 0.3738, 0.0691, 0.5355], ["H", "4a", 0.3924, 0.4233, 0.3869], ["H", "4a", 0.3987, 0.1005, 0.2465], ["N", "4a", 0.0598, 0.0833, 0.0245], ["N", "4a", 0.1412, 0.4935, 0.4228], ["N", "4a", 0.1521, 0.2682, 0.2639], ["N", "4a", 0.3228, 0.295, 0.5919], ["Br", "4a", 0.2782, 0.051, 0.7935], ["Br", "4a", 0.4962, 0.3355, 0.114]], "relaxed_in": "r²SCAN+rVV10", "starting_structure": "a measured one from the Crystallography Open Database"}, "values": {"refractive_index_at_long_wavelengths": 1.96, "electronic_permittivity": 3.85, "refractive_index_at_589_nm": 2.12, "refractive_index_at_589_nm_by_polarisation": {"along b": 1.81, "nearly perpendicular to the ab plane": 2.05, "at 4° from a": 2.45}, "birefringence_at_long_wavelengths": 0.463, "birefringence_at_589_nm": 0.641, "abbe_number": null, "onset_of_direct_absorption_at_1_per_μm_eV": 2.72, "onset_above_band_gap_eV": 0.0, "onset_of_direct_absorption_at_10_per_μm_eV": 2.74, "direct_absorption_at_589_nm_per_μm": 0, "efficiency_of_an_ideal_solar_cell_0.5_μm_thick_by_direct_absorption_percent": 8.5}, "ground_state": {"method": "r²SCAN+rVV10", "program": "dft", "energy_above_hull_meV_per_atom": 331, "magnetic_order": "none"}, "notes_on_the_results": {"notes": ["Every transition is moved up by 0.71 eV, which makes the least direct gap 2.72 eV, as in HSE06. That is also its band gap.", "The transition across r²SCAN+rVV10's least direct gap, at Γ, is weak: its Kane energy 2|p|²/m is 0.74 eV, as a mean over polarisations. That is summed over the 2 transitions within about 0.03 eV of the lowest. The first transition at that point whose mean Kane energy is 1 eV or more lies 0.95 eV higher. But absorption is strong just above that gap, so the transition across the least direct gap doesn't describe the edge.", "Some polarisation reaches 1 per μm at 2.72 eV, and at 3.59 eV all of them do, a spread of 0.87 eV. The first polarisation lies at 11° from a and the last at 12° from c, 54° apart.", "Up to 10 eV, the mean ε₂, smoothed by 0.1 eV, has 7 peaks, of which the lowest in energy and the most prominent are 2.7 at 2.9 eV, 3.8 at 5.0 eV, 4.3 at 5.6 eV and 2.9 at 6.9 eV.", "The mean index rises by 0.2556 from 656 to 486 nm, for an Abbe number of 4.4, which doesn't count, since the crystal absorbs at or near those wavelengths.", "Sunlight (AM1.5G) offers 3.8 mA/cm² above the band gap of 2.72 eV, of which a film 500 nm thick on a mirror, with no reflection at its front, absorbs 3.8. With only the radiative loss of a perfect absorber with that gap, a film's efficiency would be 8.5%."]}, "run_times": {"this_property": ["HSE06 single point with band energies (50 atoms, 24 k-points, bands at 4 k-points): 40 s on 32 vCPUs (AMD EPYC).", "r²SCAN+rVV10 single point with independent-particle optics (50 atoms, 40 k-points, 20-point k-mesh for the optics, 216 bands, k·p interpolation between the k-points): 33 s on 16 vCPUs (AMD EPYC).", "r²SCAN+rVV10 single point with independent-particle optics (50 atoms, 40 k-points, 1 k-point for the optics, 67 empty bands): 41 s on 16 vCPUs (AMD EPYC).", "Together these used 41 vCPU-minutes."]}}